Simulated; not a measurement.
{"formula": "Co2FeF6", "space_group": "P4_2/mnm", "property": "magnetic ground state among collinear orders", "method": {"name": "r²SCAN+U (U = 2.3 eV on Co and 2.5 eV on Fe)", "program": "dft", "known_error": "On oxides and halides with a U in our tests, it told rightly whether a magnet has a net moment or is an antiferromagnet in 158 of 184, missed measured ordered moments by 0.3 μB on average, and gave an order to 10 of 11 that really have none. Its competing phases and elements may have used any of our builds. Put on one zero, their energies agreed within 0.13 meV per atom in nine of ten, but about one magnetic run in fifty ended in another state."}, "notes": ["The moments are spins alone, and a site's is that within a sphere whose radius is about 0.4 of its atom's shortest bond.", "In our tests on five chlorides and bromides, the gap in r²SCAN with a U was up to 1.5 eV too narrow. We have tested no fluoride, whose gap may be several eV too narrow."], "caution": "Some of these results are doubtful; see the notes after them.", "values": {"magnetic_order": "antiferromagnetic", "kind_of_order_is_decided_in_this_method": true, "net_moment_μB_per_formula_unit": 0.0, "site_moments_μB": {"Co": [2.63, -2.63], "Fe": [3.46, -3.46]}, "list_of_orders": [{"order": "the ground state's order (spins opposed in none of the Co–Fe pairs at 3.24 Å, all of the Co–Co pairs at 3.69 Å and all of the Fe–Fe pairs at 5.88 Å)", "energy_meV_per_magnetic_atom": -15.5}, {"order": "spins opposed in half of the Co–Fe pairs at 3.24 Å, half of the Co–Co pairs at 3.69 Å and half of the Fe–Fe pairs at 5.88 Å", "energy_meV_per_magnetic_atom": -11.3}, {"order": "spins opposed in half of the Co–Fe pairs at 3.24 Å, all of the Co–Co pairs at 3.69 Å and none of the Fe–Fe pairs at 5.88 Å", "energy_meV_per_magnetic_atom": -11.1}, {"order": "Co opposed to Fe (spins opposed in all of the Co–Fe pairs at 3.24 Å, none of the Co–Co pairs at 3.69 Å and none of the Fe–Fe pairs at 5.88 Å)", "energy_meV_per_magnetic_atom": -10.9}, {"order": "parallel spins", "energy_meV_per_magnetic_atom": 0}]}, "structure": {"cell": {"a": 4.693, "c": 9.689}, "sites": [["Co", "4e", 0, 0, 0.3332], ["Fe", "2a", 0, 0, 0], ["F", "4f", 0.3043, 0.3043, 0], ["F", "8j", 0.3024, 0.3024, 0.3305]], "relaxed_in": "r²SCAN+U (U = 2.3 eV on Co and 2.5 eV on Fe)", "starting_structure": "a guess, made by putting other elements into another crystal's structure, and relaxing or resizing it with learned potentials"}, "ground_state": {"method": "r²SCAN+U", "program": "dft", "energy_above_hull_meV_per_atom": 2}, "notes_on_the_results": {"notes": ["By their coarse meshes of k-points, the list's energies can be several meV off.", "Spins are parallel out to 3.23 Å, and opposed in all of the Co–Co pairs at 3.69 Å and in all of the Co–Fe pairs at 3.69 Å. The spins form alternating (100) layers, 2.3 Å apart.", "This is the lowest state found from 22 collinear starts. The list's distances and energies, per Co or Fe atom, are from rougher runs with fewer k-points, on the structure relaxed from parallel spins. With the two compared states relaxed and with the full k-points, this state lies 15.7 meV per Co or Fe atom below parallel spins. The list leaves out further states, from −11.1 up.", "The electrons with a U may settle in several states, and this is the lowest that a search found in this cell."]}}